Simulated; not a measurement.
{"formula": "Sr3Pd2Sn7", "space_group": "Cmmm", "property": "relaxed structure and formation energy", "method": {"name": "r²SCAN", "program": "dft", "known_error": "On alloys and other crystals with few anions or none in our tests, it missed measured formation enthalpies by 0.05 eV per atom and volumes by 1.5% on average. Its competing phases and elements may have used any of our builds. Put on one zero, their energies agreed within 0.13 meV per atom in nine of ten, but about one magnetic run in fifty ended in another state."}, "notes": ["A learned potential took the relaxation's first steps, and DFT finished it. No distortion of lower symmetry was looked for, except any that an order of spins or orbitals brings, so the crystal may be unstable against one.", "The values with spin–orbit coupling rest on a further run, with no atom moved. All the others leave it out.", "The hull is built from a list of measured and predicted phases of these elements, in the same method. Most of those were relaxed by a learned potential and then loosely by DFT, which in a few left the potential's cell as it was.", "In our tests the cohesive energies of 22 transition metals missed by 0.4 eV per atom on average, and a compound carries its elements' errors in proportion.", "The states at the Fermi level are averaged over about 0.1 eV.", "A label such as Sr1 counts that element's sites, in the structure's order.", "The formation energy is relative to fcc Sr (ferromagnetic in r²SCAN, unlike the real metal; the moments lower that metal by about 8 meV per Sr atom), fcc Pd (ferromagnetic in r²SCAN, unlike the real metal; the moments lower that metal by about 10 meV per Pd atom) and grey Sn.", "Our list of phases has no other structure of this formula, so none was compared.", "r²SCAN puts grey tin, the reference for Sn, about 0.1 eV per atom too far below white tin, the metal (against the real difference in Mehl et al., arXiv:2010.07168). So a metal's formation energy can be about 0.1 eV too high for each Sn atom, as our fit to measured intermetallics also finds, with a wide scatter. That changes its energy above the hull only where elemental Sn is a competing phase."], "values": {"formation_energy_eV_per_atom": -0.601, "energy_above_hull_meV_per_atom": 34, "cohesive_energy_eV_per_atom": 3.64, "band_gap_eV": 0.0, "states_at_fermi_level_per_eV_per_atom": 0.45, "unenhanced_sommerfeld_coefficient_mJ_per_K2_per_mol_of_atoms": 1.07, "density_g_per_cm3": 6.68, "volume_Å3_per_atom": 27.08, "magnetic_order": "none", "formation_energy_with_spin_orbit_eV_per_atom": -0.6, "band_gap_with_spin_orbit_eV": 0.0, "states_at_fermi_level_with_spin_orbit_per_eV_per_atom": 0.44, "dimensions_of_bonding": 3, "is_polar": false, "nearest_neighbours_Å": {"Pd–Sn": 2.63, "Sr–Sn": 3.35}, "neighbours": {"Sr1": "12 Sn (4 at 3.35, 4 at 3.40 and 4 at 3.44 Å)", "Sr2": "10 Sn at 3.54 to 3.71 Å and 4 Pd at 3.67 Å", "Pd": "5 Sn (1 at 2.63, 2 at 2.68 and 2 at 2.72 Å) and 5 Sr (4 at 3.67 and 1 at 3.76 Å)", "Sn1": "4 Sr at 3.35 Å and 8 Sn (4 at 3.41 and 4 at 3.43 Å) [cuboctahedron]", "Sn2": "1 Pd at 2.63 Å, 2 Sn at 2.89 Å and 6 Sr (4 at 3.54 and 2 at 3.71 Å)", "Sn3 and Sn4": "2 Pd at 2.68 to 2.72 Å (122 to 124° apart), 6 Sn at 3.35 to 3.43 Å and 4 Sr at 3.40 to 3.68 Å [distorted cuboctahedron]"}, "lowest_mixture_of_other_formulas": [{"formula": "SrPdSn3", "space_group": "I4mm", "share_of_atoms": 0.417, "formation_energy_eV_per_atom": -0.591, "structure_is_from": "the Materials Project"}, {"formula": "SrPdSn2", "space_group": "Cmcm", "share_of_atoms": 0.333, "formation_energy_eV_per_atom": -0.716, "structure_is_by_analogy": true}, {"formula": "SrSn2", "space_group": "P6_3mc", "share_of_atoms": 0.25, "formation_energy_eV_per_atom": -0.604, "structure_is_by_analogy": true}], "energy_above_that_mixture_meV_per_atom": 34}, "structure": {"cell": {"a": 4.689, "b": 28.96, "c": 4.785}, "sites": [["Sr", "2a", 0, 0, 0], ["Sr", "4j", 0, 0.3187, 0.5], ["Pd", "4i", 0, 0.1299, 0], ["Sn", "2c", 0.5, 0, 0.5], ["Sn", "4i", 0, 0.2208, 0], ["Sn", "4i", 0, 0.4151, 0], ["Sn", "4j", 0, 0.0855, 0.5]], "relaxed_in": "r²SCAN", "before_relaxation": {"source": "a calculated one from the Alexandria database", "space_group": "Cmmm", "cell": {"a": 4.74, "b": 29.055, "c": 4.794}, "sites": [["Sr", "2a", 0, 0, 0], ["Sr", "4j", 0, 0.3186, 0.5], ["Pd", "4i", 0, 0.13, 0], ["Sn", "2c", 0.5, 0, 0.5], ["Sn", "4i", 0, 0.2213, 0], ["Sn", "4i", 0, 0.4154, 0], ["Sn", "4j", 0, 0.0846, 0.5]]}}, "notes_on_the_results": {"notes": ["The relaxed crystal is itself among the listed phases, one from Alexandria.", "No moments survive from a start with parallel spins."]}, "run_times": {"relaxation_and_ground_state": ["The learned potential PET-MAD, first guess at the structure, which DFT may not use (12 atoms): 12 s on 4 vCPUs (AMD EPYC).", "r²SCAN single point, 3 runs (12 atoms): from 16 s (120 k-points, spin-polarised, light settings) to 23 s (30 k-points, spin-polarised) on 4 vCPUs (AMD EPYC), summing to 56 s.", "r²SCAN single point (12 atoms, 432 k-points): 19 s on 16 vCPUs (AMD EPYC).", "r²SCAN relaxation, 2 runs (12 atoms): 17 s (120 k-points, 5 steps) and 36 s (432 k-points, 4 steps) on 16 vCPUs.", "r²SCAN single point with band energies (12 atoms, 160 k-points, bands at 150 k-points): 10 s on 16 vCPUs (AMD EPYC).", "r²SCAN single point with density of states (12 atoms, 72 k-points, 576-point k-mesh for the density of states): 15 s on 16 vCPUs (AMD EPYC).", "r²SCAN+SOC single point with density of states (12 atoms, 72 k-points, 576-point k-mesh for the density of states): 62 s on 16 vCPUs (AMD EPYC).", "Together these used 47 vCPU-minutes."]}}